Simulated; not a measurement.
{"step": "cyclo[CH(O)CHCHCHCH]* → CHCHCHCHCHO*", "face": "Co(0001)", "about": "Part of a network of reactions for the thermal atomic layer deposition of Co on itself. The slab was cut from the crystal at rev-vdW-DF2's lattice (a = 2.478, c = 4.003 Å), and is 6.0 Å thick, with its lowest 50% of atoms held. It's a magnet in rev-vdW-DF2, with up to 1.7 μB on an atom, and the learned potentials that proposed its structures take no spin. In rev-vdW-DF2's tests of this slab with Cl, CO and an adatom, a finer k-mesh than the energies' moved an energy of adsorption by up to 0.02 eV (1.2%), a wider cell (where the site was the same) by 0.01 eV (0.7%), and more held layers by 0.02 eV (0.9%), where the percentages are of those energies' mean size. r²SCAN+rVV10 makes the clean slab a stronger magnet than rev-vdW-DF2 does (1.80 μB an atom against 1.67), and can stand apart on it: counted from CH₄ and H₂, it puts a C atom 0.67 eV higher, against at most 0.13 on the pure metals without spin.", "method": "Plane-wave PAW DFT in our DFT code. rev-vdW-DF2 made the structures and vibrations, from starts that learned potentials proposed, and r²SCAN+rVV10, optB88-vdW and RPBE are single points on those structures. optB88-vdW is close kin to rev-vdW-DF2, so their agreement shows little, and RPBE has no dispersion, so it binds large fragments too weakly. A star marks what is adsorbed. Each fragment is alone in its cell on a clean face, where a film that grows is crowded and rough. Energies are electronic, with no zero-point energy unless they say so. The slab is Co64, with its lowest 32 atoms held, in a cell of 0.85 nm² by 22.5 Å, with a dipole correction. Its k-mesh is 2×2 shifted for structures and 3×3 shifted for energies, which are extrapolated from a Gaussian smearing of 0.2 eV. Each energy had a search for lower electronic states. rev-vdW-DF2's also tested for a magnet, and the other methods have spin only where it found one. Wavenumbers are with the slab held still, so by the reduced mass the stretch of a bond to one of its atoms is too low, by up to about half where that atom is much the lighter. Reactants and products are each at their lowest found, and apart, from runs that aren't among those timed here. Atoms count as bonded within 1.22 times the sum of their covalent radii plus 0.1 Å, and hollows of different stacking aren't told apart.", "search": "The learned potential PET-MAD began 18 scans and 40 guesses with the bonds half made, and refined the lowest, which it also tried at 24 other places. Another learned potential climbed from 32 copies of the lowest tops. DFT tried 4 of the lowest paths, and a lower one may exist. Moves between sites and conformers are taken to be faster than the step. One calculator jumped between all these structures, which is the likely cause of any warning on its trajectory's energy.", "known_errors": ["Against 15 barriers of small molecules on Ru, Rh, Ir and NiAl, derived from measurements (three are those of functionals that match molecular beams, one of them RPBE), the mean absolute error was 0.41 eV (46% of the mean size) in rev-vdW-DF2, 0.50 (55%) in r²SCAN+rVV10, 0.35 (39%) in optB88-vdW and 0.16 (18%) in RPBE. On average rev-vdW-DF2 put the 7 from the gas 0.56 eV (77%) too low, the 5 splittings on the surface 0.29 eV (31%) too low and the 3 recombinations 0.28 eV (22%) too high. In rev-vdW-DF2, 29 differences between them of over 0.2 eV (0.87 on average) were 58% off, and 86% had the right sign. So rev-vdW-DF2 missed our pass mark (0.2 eV and 25%, with differences under 50% off and 85% right in sign). RPBE met it. Trends between faces are barely tested. No measured case had a halogen, a precursor or a large ligand, or was on Mo or a silicide.", "A random 162 steps were searched again on PET-MAD alone, about three times as hard and from another seed. In rev-vdW-DF2 its top was over 0.1 eV lower (about 14% of a typical barrier) in 24, and that much higher in 11. Only 10 of the lower ones were converged saddles that lead to the products, and those were at most 0.5 eV lower.", "As a test of the program alone, VASP made r²SCAN+rVV10 single points on the same structures for 1099 steps of smaller fragments without spin. Its barriers differed from our DFT code's by a mean 0.004 eV (0.6% of their mean size), and by at most 0.03."], "outcome": "The top is a saddle that was converged on DFT's forces, with a negative curvature along its mode. DFT relaxations from its two sides gave the structures before and after it. Those could stop at 0.05 eV/Å, so either may be a shelf and no true minimum.", "top_above_the_reactants_eV": {"rev-vdW-DF2": 0.43, "r²SCAN+rVV10": 0.67, "optB88-vdW": 0.46, "RPBE": 0.52, "range": "0.24 eV, 46% of their mean size (0.24 eV without RPBE)"}, "reaction_energy_eV": {"rev-vdW-DF2": -0.24, "r²SCAN+rVV10": 0.03, "optB88-vdW": -0.18, "RPBE": -0.14, "range": "0.27 eV, 183% of their mean size (0.27 eV without RPBE)", "signs": "too near zero to tell"}, "rates": {"about": "By transition-state theory, at kT/h over the highest in free energy of the top and the two sides, with no tunnelling, diffusion or count of equivalent paths. Where two fragments meet, a constant is per site, and is to be multiplied by both coverages. The adsorbate's atoms vibrate harmonically on a rigid slab, with imaginary modes and those under 50 cm⁻¹ raised to that, which understates the entropy of what is loosely bound.", "°C": [200, 300, 400], "forward": {"rev-vdW-DF2_zero_point_change_to_the_top_eV": -0.05, "rev-vdW-DF2_prefactor_over_the_top_at_300_°C_per_s": "6.1e+12", "log10_rate_constant_per_s": {"rev-vdW-DF2": [8.6, 9.4, 9.9], "r²SCAN+rVV10": [6.1, 7.3, 8.2], "optB88-vdW": [8.4, 9.2, 9.7], "RPBE": [7.7, 8.6, 9.3], "range": [2.5, 2.1, 1.7], "range_without_RPBE": [2.5, 2.1, 1.7]}}, "backward": {"rev-vdW-DF2_zero_point_change_to_the_top_eV": 0.05, "rev-vdW-DF2_prefactor_over_the_top_at_300_°C_per_s": "3.8e+12", "log10_rate_constant_per_s": {"rev-vdW-DF2": [4.8, 6.2, 7.2], "r²SCAN+rVV10": [5.3, 6.5, 7.5], "optB88-vdW": [5.2, 6.5, 7.4], "RPBE": [5.0, 6.3, 7.3], "range": [0.5, 0.3, 0.3], "range_without_RPBE": [0.5, 0.3, 0.3]}}}, "in_rev-vdW-DF2": {"apart": {"cyclo[CH(O)CHCHCHCH]*": "O to 3 Co; C to 1 Co (×5)", "CHCHCHCHCHO*": "C to 3 Co (×3); C to 1 Co (×2); H to 1 Co (×2); O to 1 Co"}, "along_the_path": {"before": {"eV_against_the_top_on_the_structures_mesh": -0.41, "parting_C2–C10_Å": 1.56, "bonded": "O to 3 Co; C to 1 Co (×3); C to 2 Co"}, "top": {"eV_against_the_top_on_the_structures_mesh": 0.0, "parting_C2–C10_Å": 2.0, "bonded": "O to 3 Co; C to 1 Co (×4); C to 3 Co"}, "after": {"eV_against_the_top_on_the_structures_mesh": -0.41, "parting_C2–C10_Å": 2.55, "bonded": "O to 2 Co; C to 1 Co (×4); C to 3 Co"}}, "at_the_top": {"bonds_to_the_slab_Å": {"O1–Co(s)": [2.02, 2.04, 2.19], "C2–Co(s)": [2.16], "C4–Co(s)": [2.06], "C6–Co(s)": [2.21], "C8–Co(s)": [2.0], "C10–Co(s)": [2.03, 2.05, 2.16]}, "own_bonds_Å": {"O1–C2": 1.39, "C2–C4": 1.49, "C4–C6": 1.42, "C6–C8": 1.46, "C8–C10": 1.45}, "bader_charge_e": -1.08, "bader_charges_e": {"O1": -1.07, "C2": 0.47, "C4": -0.12, "C6": -0.12, "C8": -0.11, "C10": -0.39}, "work_function_eV": {"clean": 5.21, "with_it": 4.09}, "d_band_centre_of_the_bonded_atoms_when_clean_eV": -1.39, "moment_of_the_cell_μB": {"clean": 106.89, "with_it": 105.59}, "largest_move_of_a_slab_atom_Å": 0.15, "wavenumbers_cm-1": "235i 116 171 202 253 299 363 412 429 501 543 582 719 749 762 847 862 908 951 969 1022 1051 1109 1118 1242 1280 1317 1370 2789 2926 3040 3045 3068", "structure_Å": "O1 0.00 0.00 1.51; C2 0.78 -0.97 2.11; H3 1.19 -0.60 3.06; C4 0.14 -2.32 2.09; H5 -0.85 -2.42 2.55; C6 1.08 -3.39 2.10; H7 0.84 -4.37 2.51; C8 2.46 -2.94 2.00; H9 3.24 -3.43 2.60; C10 2.61 -1.57 1.55; H11 3.39 -0.97 2.06; Co(s) -1.12 -0.77 0.02; Co(s) 0.20 1.43 0.07; Co(s) 1.47 -0.75 0.07; Co(s) 0.16 -2.96 0.14; Co(s) 2.73 -2.93 0.02; Co(s) 3.92 -0.76 0.03"}}, "run_times": ["a search for a fragment's poses with the learned potential PET-MAD (75 atoms): 680 s on 16 vCPUs (Intel Xeon).", "a search for a step's saddles with the learned potential PET-MAD (75 atoms): 727 s on 16 vCPUs (Intel Xeon).", "rev-vdW-DF2 search for a saddle and its ends in our DFT code, with the learned potential PET-MAD choosing the steps, 2 runs (75 atoms): 672 to 1,168 s each on 16 vCPUs (AMD EPYC).", "rev-vdW-DF2 relaxation of a slab in our DFT code (64 atoms): 82 s on 16 vCPUs (Intel Xeon).", "rev-vdW-DF2 single point on a slab in our DFT code, with a search for lower electronic states, 3 runs (64 to 75 atoms): 120 to 294 s each on 16 vCPUs (AMD EPYC, Intel Xeon).", "r²SCAN+rVV10 single point on a slab in our DFT code, with a search for lower electronic states, 2 runs (64 to 75 atoms): 241 to 250 s each on 16 vCPUs (AMD EPYC).", "optB88-vdW single point on a slab in our DFT code, with a search for lower electronic states, 2 runs (64 to 75 atoms): 179 to 277 s each on 16 vCPUs (AMD EPYC, Intel Xeon).", "RPBE single point on a slab in our DFT code, with a search for lower electronic states, 2 runs (64 to 75 atoms): 124 to 128 s each on 16 vCPUs (AMD EPYC).", "searches for saddles and their ends with a learned potential, and not DFT (75 atoms): 11 s on one shared H100.", "rev-vdW-DF2 force constants of an adsorbate by finite differences in our DFT code, 2 runs (75 atoms): 807 to 1,404 s each on 16 vCPUs (Intel Xeon)."]}